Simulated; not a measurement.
{"material": "monolayer MoSSe (Se side down) on W(100)", "family": "contacts to monolayer semiconductors", "design": {"channel": "Se-down-MoSSe", "contact": "W", "face": "(100)"}, "system": "monolayer MoSSe (Se side down) on W(100)", "channel": "MoSSe (Se side down)", "contact": "W", "contact_structure": "bcc", "contact_face": "(100)", "method": "One unstrained sheet on a slab of the contact, relaxed in r²SCAN+rVV10 by our DFT code, with 0.1 eV of Gaussian smearing, from a structure that the learned potential PET-MAD had chosen and relaxed. The free sheet's HSE06 band edges, with spin–orbit shifts from r²SCAN in VASP, are placed by the electrostatic potential at the sheet's innermost atoms. The values are the cells' weighted mean.", "check_against_measurements": {"summary": "Against published spectra of 18 monolayers on clean conductors (such as those of Bruix et al.), hole barriers were 0.20 eV off (root mean square, and 0.64 at worst), and the change from one channel to another 0.13 eV off, while three monolayer transistors' electron barriers (Xing et al. and Liu et al.) were 0.16 to 0.63 eV under the calculated ones. The change from one contact to another is much less sure: in those spectra it was 0.23 eV off, no better than predicting no change (0.20), and in devices, mostly of thicker flakes that were calculated as one sheet, it was 0.34 eV off against 0.42, a gain that rests on one laboratory's series, with only 5 of 14 large calculated changes measured at half their size or more. One more measured contact gave no result, as its relaxation didn't settle. A later comparison, with one spectrum each of MoSSe, WSSe, PtTe₂, phosphorene, arsenene and PbI₂ (such as that of Sakano et al.), was worse: their hole barriers were 0.38 eV off (0.73 for phosphorene), and a change of channel 0.41 eV, against 0.73 for predicting none. Beyond those, only the dichalcogenides of Mo and W, PtSe₂, InSe and GaSe were compared. The other properties, the metallic compounds and most of the other contacts weren't.", "properties": {"electron barrier": {"bar": "missed, with an error of 0.23 eV in a change of contact in spectra, against 0.20 for predicting no change, though it met the bar in devices and, over all the spectra, for a change of channel", "least_change_taken_as_resolved": "0.45 eV"}, "hole barrier": {"bar": "missed, with an error of 0.23 eV in a change of contact in spectra, against 0.20 for predicting no change, though it met the bar in devices and, over all the spectra, for a change of channel", "least_change_taken_as_resolved": "0.45 eV"}}, "failed": {"a barrier's change between two contacts, against spectra": "an error in a change of 0.23 eV, against a bar of 0.40 and 0.20 for predicting no change, though it beat that against devices"}}, "limits": "This is an ideal, clean and static contact to an undoped sheet, unlike a metal that is evaporated straight onto one. The free sheet's edges are moved rigidly, which leaves out the contact's screening of the gap and the mixing of their states. Barriers read from transistors can be far lower. Only pure Fe, Co and Ni have spin, and no charge density wave is looked for, though a contact's free top layer can relax into one. The sheet can shift one thin slab's work function by up to about 0.3 eV.", "notes": ["its edges are moved with the potential at its middle, so once carriers enter a band that lies on one side, the barriers can be off by about 0.3 eV"], "caution": "Some of these results are doubtful; see the notes after them.", "definitions": "The electron barrier is the sheet's conduction edge less the Fermi level, and the hole barrier the Fermi level less its valence edge. The spacing is between the two facing planes of atoms. The work of separation parts the two without letting either relax.", "free_sheet": {"structure": "Janus 2H", "lattice_A": [3.237, 3.237], "ionisation_energy_eV": 5.588, "electron_affinity_eV": 3.641}, "values": {"electron_barrier_eV": 0.935, "hole_barrier_eV": 1.012, "work_function_of_slab_underside_eV": 4.209, "vacuum_level_change_on_adding_sheet_eV": 0.99, "rigid_work_of_separation_J_per_m2": 2.526, "spacing_between_outer_planes_A": 2.249}, "cells": [{"contact_thickness": "6 planes", "contact_strains": [0.0239, -0.0327], "area_A2": 108.87, "weight": 0.5, "values": {"electron_barrier_eV": 0.923, "hole_barrier_eV": 1.024, "work_function_of_slab_underside_eV": 4.216, "vacuum_level_change_on_adding_sheet_eV": 0.972, "rigid_work_of_separation_J_per_m2": 2.525, "spacing_between_outer_planes_A": 2.247}, "largest_force_eV_per_A": 0.024, "structure_from_learned_potential": {"cell_A": [[-9.71, 0.0, 0.0], [3.237, -11.212, 0.0], [0.0, 0.0, 27.408]], "symbols": ["Mo", "S", "Se", "Mo", "S", "Se", "Mo", "S", "Se", "Mo", "S", "Se", "Mo", "S", "Se", "Mo", "S", "Se", "Mo", "S", "Se", "Mo", "S", "Se", "Mo", "S", "Se", "Mo", "S", "Se", "Mo", "S", "Se", "Mo", "S", "Se", "W", "W", "W", "W", "W", "W", "W", "W", "W", "W", "W", "W", "W", "W", "W", "W", "W", "W", "W", "W", "W", "W", "W", "W", "W", "W", "W", "W", "W", "W", "W", "W", "W", "W", "W", "W", "W", "W", "W", "W", "W", "W", "W", "W", "W", "W", "W", "W", "W", "W", "W", "W", "W", "W", "W", "W", "W", "W", "W", "W", "W", "W", "W", "W", "W", "W"], "positions_A": [[-11.615, -19.682, 18.798], [-11.64, -17.887, 20.375], [-11.668, -17.791, 16.972], [-13.247, -17.006, 18.831], [-13.346, -15.069, 20.342], [-13.382, -15.07, 17.22], [-14.99, -13.999, 18.855], [-14.878, -12.163, 20.37], [-14.834, -12.214, 17.009], [-8.328, -19.702, 18.842], [-8.406, -17.825, 20.37], [-8.385, -17.801, 17.177], [-10.071, -16.927, 18.846], [-10.084, -15.07, 20.394], [-10.106, -15.003, 17.116], [-11.681, -14.109, 18.86], [-11.679, -12.258, 20.4], [-11.595, -12.343, 17.06], [-13.233, -11.325, 18.822], [-13.23, -9.43, 20.325], [-13.158, -9.415, 17.152], [-5.111, -19.796, 18.843], [-5.175, -17.895, 20.362], [-5.212, -17.882, 17.185], [-6.796, -16.848, 18.862], [-6.842, -14.99, 20.408], [-6.884, -14.938, 17.177], [-8.483, -14.108, 18.907], [-8.375, -12.215, 20.315], [-8.411, -12.254, 16.055], [-10.064, -11.377, 18.897], [-9.986, -9.483, 20.379], [-9.946, -9.556, 17.179], [-6.728, -11.291, 18.827], [-6.708, -9.463, 20.337], [-6.744, -9.429, 17.005], [1.176, -7.088, 14.706], [0.28, -10.164, 14.728], [0.014, 0.042, 14.825], [-0.852, -3.07, 14.727], [-1.784, -6.153, 14.7], [-2.716, -9.204, 14.72], [-3.856, -2.036, 14.735], [-4.645, -5.09, 14.777], [-5.666, -8.156, 14.814], [-6.79, -1.024, 14.77], [-7.587, -4.054, 14.735], [2.201, -9.165, 13.265], [-1.904, -1.01, 13.233], [-8.681, -2.043, 13.276], [0.159, -5.104, 13.262], [-0.752, -8.147, 13.258], [-4.854, 0.001, 13.273], [-2.787, -4.069, 13.26], [-3.694, -7.137, 13.289], [-4.558, -10.191, 13.275], [-5.75, -3.063, 13.265], [-6.605, -6.109, 13.293], [0.0, 0.0, 11.604], [-0.883, -3.058, 11.604], [-7.65, -4.077, 11.604], [1.177, -7.135, 11.604], [0.294, -10.193, 11.604], [-3.825, -2.039, 11.604], [-1.765, -6.116, 11.604], [-2.648, -9.174, 11.604], [-6.768, -1.019, 11.604], [-4.708, -5.096, 11.604], [-5.591, -8.154, 11.604], [-8.68, -2.039, 10.082], [0.147, -5.096, 10.082], [-6.62, -6.116, 10.082], [2.207, -9.174, 10.082], [-1.913, -1.019, 10.082], [-2.795, -4.077, 10.082], [-0.736, -8.154, 10.082], [-4.855, 0.0, 10.082], [-5.738, -3.058, 10.082], [-3.678, -7.135, 10.082], [-4.561, -10.193, 10.082], [-7.65, -4.077, 8.403], [1.177, -7.135, 8.403], [-5.591, -8.154, 8.403], [0.0, 0.0, 8.403], [-0.883, -3.058, 8.403], [-1.765, -6.116, 8.403], [0.294, -10.193, 8.403], [-3.825, -2.039, 8.403], [-4.708, -5.096, 8.403], [-2.648, -9.174, 8.403], [-6.768, -1.019, 8.403], [-6.62, -6.116, 7.0], [2.207, -9.174, 7.0], [-4.561, -10.193, 7.0], [-8.68, -2.039, 7.0], [0.147, -5.096, 7.0], [-0.736, -8.154, 7.0], [-1.913, -1.019, 7.0], [-2.795, -4.077, 7.0], [-3.678, -7.135, 7.0], [-4.855, 0.0, 7.0], [-5.738, -3.058, 7.0]]}, "structure_after_dft": {"cell_A": [[-9.71, 0.0, 0.0], [3.237, -11.212, 0.0], [0.0, 0.0, 27.408]], "symbols": ["Mo", "S", "Se", "Mo", "S", "Se", "Mo", "S", "Se", "Mo", "S", "Se", "Mo", "S", "Se", "Mo", "S", "Se", "Mo", "S", "Se", "Mo", "S", "Se", "Mo", "S", "Se", "Mo", "S", "Se", "Mo", "S", "Se", "Mo", "S", "Se", "W", "W", "W", "W", "W", "W", "W", "W", "W", "W", "W", "W", "W", "W", "W", "W", "W", "W", "W", "W", "W", "W", "W", "W", "W", "W", "W", "W", "W", "W", "W", "W", "W", "W", "W", "W", "W", "W", "W", "W", "W", "W", "W", "W", "W", "W", "W", "W", "W", "W", "W", "W", "W", "W", "W", "W", "W", "W", "W", "W", "W", "W", "W", "W", "W", "W"], "positions_A": [[-11.608, -19.712, 18.741], [-11.662, -17.902, 20.325], [-11.7, -17.767, 17.019], [-13.298, -16.969, 18.841], [-13.361, -15.067, 20.346], [-13.383, -15.083, 17.156], [-14.973, -14.049, 18.844], [-14.898, -12.173, 20.298], [-14.859, -12.269, 16.99], [-8.371, -19.737, 18.798], [-8.439, -17.867, 20.331], [-8.396, -17.81, 17.148], [-10.08, -16.935, 18.821], [-10.08, -15.064, 20.342], [-10.128, -15.013, 17.05], [-11.724, -14.144, 18.83], [-11.696, -12.26, 20.332], [-11.588, -12.38, 17.008], [-13.255, -11.319, 18.753], [-13.253, -9.453, 20.268], [-13.183, -9.434, 17.075], [-5.138, -19.794, 18.827], [-5.218, -17.902, 20.347], [-5.222, -17.877, 17.169], [-6.832, -16.885, 18.85], [-6.897, -14.992, 20.345], [-6.92, -14.947, 17.149], [-8.537, -13.992, 18.869], [-8.371, -12.207, 20.39], [-8.439, -12.252, 16.065], [-10.007, -11.475, 18.868], [-10.02, -9.523, 20.316], [-9.955, -9.599, 17.144], [-6.813, -11.335, 18.789], [-6.723, -9.481, 20.28], [-6.78, -9.434, 16.99], [1.187, -7.05, 14.695], [0.285, -10.189, 14.708], [0.042, 0.05, 14.931], [-0.865, -3.045, 14.714], [-1.781, -6.195, 14.684], [-2.68, -9.165, 14.683], [-3.842, -2.046, 14.718], [-4.657, -4.983, 14.779], [-5.695, -8.248, 14.834], [-6.86, -1.054, 14.788], [-7.56, -4.087, 14.715], [2.2, -9.155, 13.261], [-1.9, -1.008, 13.236], [-8.672, -2.056, 13.258], [0.156, -5.108, 13.259], [-0.734, -8.139, 13.243], [-4.866, 0.007, 13.263], [-2.78, -4.08, 13.248], [-3.692, -7.15, 13.277], [-4.562, -10.194, 13.271], [-5.746, -3.064, 13.242], [-6.6, -6.11, 13.279], [0.0, 0.0, 11.627], [-0.883, -3.058, 11.627], [-7.65, -4.077, 11.627], [1.177, -7.135, 11.627], [0.294, -10.193, 11.627], [-3.825, -2.039, 11.627], [-1.765, -6.116, 11.627], [-2.648, -9.174, 11.627], [-6.768, -1.019, 11.627], [-4.708, -5.096, 11.627], [-5.591, -8.154, 11.627], [-8.68, -2.039, 10.089], [0.147, -5.096, 10.089], [-6.62, -6.116, 10.089], [2.207, -9.174, 10.089], [-1.913, -1.019, 10.089], [-2.795, -4.077, 10.089], [-0.736, -8.154, 10.089], [-4.855, 0.0, 10.089], [-5.738, -3.058, 10.089], [-3.678, -7.135, 10.089], [-4.561, -10.193, 10.089], [-7.65, -4.077, 8.449], [1.177, -7.135, 8.449], [-5.591, -8.154, 8.449], [0.0, 0.0, 8.449], [-0.883, -3.058, 8.449], [-1.765, -6.116, 8.449], [0.294, -10.193, 8.449], [-3.825, -2.039, 8.449], [-4.708, -5.096, 8.449], [-2.648, -9.174, 8.449], [-6.768, -1.019, 8.449], [-6.62, -6.116, 7.041], [2.207, -9.174, 7.041], [-4.561, -10.193, 7.041], [-8.68, -2.039, 7.041], [0.147, -5.096, 7.041], [-0.736, -8.154, 7.041], [-1.913, -1.019, 7.041], [-2.795, -4.077, 7.041], [-3.678, -7.135, 7.041], [-4.855, 0.0, 7.041], [-5.738, -3.058, 7.041]]}}, {"contact_thickness": "7 planes", "contact_strains": [0.0239, -0.0327], "area_A2": 108.87, "weight": 0.5, "values": {"electron_barrier_eV": 0.947, "hole_barrier_eV": 1.0, "work_function_of_slab_underside_eV": 4.201, "vacuum_level_change_on_adding_sheet_eV": 1.009, "rigid_work_of_separation_J_per_m2": 2.527, "spacing_between_outer_planes_A": 2.251}, "largest_force_eV_per_A": 0.024, "structure_from_learned_potential": {"cell_A": [[-9.71, 0.0, 0.0], [3.237, -11.212, 0.0], [0.0, 0.0, 28.996]], "symbols": ["Mo", "S", "Se", "Mo", "S", "Se", "Mo", "S", "Se", "Mo", "S", "Se", "Mo", "S", "Se", "Mo", "S", "Se", "Mo", "S", "Se", "Mo", "S", "Se", "Mo", "S", "Se", "Mo", "S", "Se", "Mo", "S", "Se", "Mo", "S", "Se", "W", "W", "W", "W", "W", "W", "W", "W", "W", "W", "W", "W", "W", "W", "W", "W", "W", "W", "W", "W", "W", "W", "W", "W", "W", "W", "W", "W", "W", "W", "W", "W", "W", "W", "W", "W", "W", "W", "W", "W", "W", "W", "W", "W", "W", "W", "W", "W", "W", "W", "W", "W", "W", "W", "W", "W", "W", "W", "W", "W", "W", "W", "W", "W", "W", "W", "W", "W", "W", "W", "W", "W", "W", "W", "W", "W", "W"], "positions_A": [[-5.151, -8.468, 20.385], [-5.173, -6.676, 21.963], [-5.204, -6.575, 18.557], [-6.78, -5.794, 20.421], [-6.881, -3.855, 21.931], [-6.919, -3.857, 18.81], [-8.526, -2.784, 20.444], [-8.416, -0.947, 21.958], [-8.365, -1.003, 18.591], [-1.862, -8.488, 20.433], [-1.943, -6.61, 21.959], [-1.919, -6.587, 18.768], [-3.606, -5.712, 20.435], [-3.621, -3.857, 21.981], [-3.644, -3.787, 18.691], [-5.217, -2.896, 20.446], [-5.215, -1.045, 21.988], [-5.131, -1.13, 18.641], [-6.769, -0.111, 20.412], [-6.766, 1.784, 21.913], [-6.693, 1.799, 18.741], [1.355, -8.583, 20.432], [1.291, -6.682, 21.951], [1.252, -6.666, 18.777], [-0.332, -5.633, 20.453], [-0.38, -3.774, 21.996], [-0.419, -3.726, 18.766], [-2.023, -2.895, 20.493], [-1.91, -1.0, 21.897], [-1.94, -1.042, 17.645], [-3.602, -0.163, 20.484], [-3.52, 1.73, 21.967], [-3.481, 1.658, 18.767], [-0.261, -0.075, 20.41], [-0.241, 1.749, 21.923], [-0.281, 1.788, 18.581], [1.176, -7.086, 16.304], [0.28, -10.162, 16.324], [0.018, 0.049, 16.431], [-0.849, -3.07, 16.323], [-1.786, -6.153, 16.298], [-2.716, -9.204, 16.317], [-3.862, -2.044, 16.338], [-4.639, -5.088, 16.379], [-5.672, -8.157, 16.417], [-6.789, -1.023, 16.372], [-7.586, -4.053, 16.332], [2.201, -9.165, 14.844], [-1.904, -1.01, 14.82], [-8.68, -2.043, 14.857], [0.159, -5.103, 14.841], [-0.75, -8.147, 14.838], [-4.853, 0.003, 14.854], [-2.786, -4.069, 14.84], [-3.693, -7.137, 14.868], [-4.558, -10.19, 14.856], [-5.749, -3.063, 14.844], [-6.606, -6.108, 14.873], [0.0, 0.0, 13.219], [-0.883, -3.058, 13.219], [-7.65, -4.077, 13.219], [1.177, -7.135, 13.219], [0.294, -10.193, 13.219], [-3.825, -2.039, 13.219], [-1.765, -6.116, 13.219], [-2.648, -9.174, 13.219], [-6.768, -1.019, 13.219], [-4.708, -5.096, 13.219], [-5.591, -8.154, 13.219], [-8.68, -2.039, 11.64], [0.147, -5.096, 11.64], [-6.62, -6.116, 11.64], [2.207, -9.174, 11.64], [-1.913, -1.019, 11.64], [-2.795, -4.077, 11.64], [-0.736, -8.154, 11.64], [-4.855, 0.0, 11.64], [-5.738, -3.058, 11.64], [-3.678, -7.135, 11.64], [-4.561, -10.193, 11.64], [-7.65, -4.077, 10.07], [1.177, -7.135, 10.07], [-5.591, -8.154, 10.07], [0.0, 0.0, 10.07], [-0.883, -3.058, 10.07], [-1.765, -6.116, 10.07], [0.294, -10.193, 10.07], [-3.825, -2.039, 10.07], [-4.708, -5.096, 10.07], [-2.648, -9.174, 10.07], [-6.768, -1.019, 10.07], [-6.62, -6.116, 8.418], [2.207, -9.174, 8.418], [-4.561, -10.193, 8.418], [-8.68, -2.039, 8.418], [0.147, -5.096, 8.418], [-0.736, -8.154, 8.418], [-1.913, -1.019, 8.418], [-2.795, -4.077, 8.418], [-3.678, -7.135, 8.418], [-4.855, 0.0, 8.418], [-5.738, -3.058, 8.418], [-5.591, -8.154, 7.0], [0.0, 0.0, 7.0], [-6.768, -1.019, 7.0], [-7.65, -4.077, 7.0], [1.177, -7.135, 7.0], [0.294, -10.193, 7.0], [-0.883, -3.058, 7.0], [-1.765, -6.116, 7.0], [-2.648, -9.174, 7.0], [-3.825, -2.039, 7.0], [-4.708, -5.096, 7.0]]}, "structure_after_dft": {"cell_A": [[-9.71, 0.0, 0.0], [3.237, -11.212, 0.0], [0.0, 0.0, 28.996]], "symbols": ["Mo", "S", "Se", "Mo", "S", "Se", "Mo", "S", "Se", "Mo", "S", "Se", "Mo", "S", "Se", "Mo", "S", "Se", "Mo", "S", "Se", "Mo", "S", "Se", "Mo", "S", "Se", "Mo", "S", "Se", "Mo", "S", "Se", "Mo", "S", "Se", "W", "W", "W", "W", "W", "W", "W", "W", "W", "W", "W", "W", "W", "W", "W", "W", "W", "W", "W", "W", "W", "W", "W", "W", "W", "W", "W", "W", "W", "W", "W", "W", "W", "W", "W", "W", "W", "W", "W", "W", "W", "W", "W", "W", "W", "W", "W", "W", "W", "W", "W", "W", "W", "W", "W", "W", "W", "W", "W", "W", "W", "W", "W", "W", "W", "W", "W", "W", "W", "W", "W", "W", "W", "W", "W", "W", "W"], "positions_A": [[-5.12, -8.515, 20.333], [-5.174, -6.704, 21.915], [-5.209, -6.567, 18.61], [-6.812, -5.767, 20.434], [-6.87, -3.864, 21.937], [-6.895, -3.884, 18.745], [-8.474, -2.843, 20.431], [-8.401, -0.972, 21.892], [-8.372, -1.063, 18.578], [-1.878, -8.537, 20.393], [-1.944, -6.669, 21.932], [-1.908, -6.613, 18.744], [-3.583, -5.739, 20.42], [-3.59, -3.867, 21.937], [-3.64, -3.837, 18.635], [-5.231, -2.952, 20.416], [-5.195, -1.064, 21.916], [-5.104, -1.186, 18.596], [-6.763, -0.126, 20.345], [-6.761, 1.743, 21.862], [-6.691, 1.76, 18.674], [1.361, -8.592, 20.415], [1.275, -6.704, 21.943], [1.265, -6.673, 18.762], [-0.341, -5.691, 20.445], [-0.407, -3.788, 21.929], [-0.432, -3.752, 18.745], [-2.061, -2.799, 20.453], [-1.87, -1.01, 21.967], [-1.965, -1.057, 17.67], [-3.509, -0.287, 20.446], [-3.52, 1.667, 21.9], [-3.467, 1.604, 18.737], [-0.306, -0.122, 20.377], [-0.229, 1.723, 21.873], [-0.285, 1.769, 18.57], [1.178, -7.065, 16.293], [0.286, -10.193, 16.306], [0.007, 0.05, 16.485], [-0.861, -3.053, 16.311], [-1.762, -6.19, 16.282], [-2.681, -9.164, 16.279], [-3.852, -2.024, 16.302], [-4.657, -5.026, 16.365], [-5.67, -8.188, 16.414], [-6.816, -1.079, 16.371], [-7.568, -4.079, 16.312], [2.203, -9.157, 14.846], [-1.902, -1.009, 14.818], [-8.676, -2.051, 14.843], [0.156, -5.107, 14.834], [-0.737, -8.144, 14.82], [-4.865, 0.007, 14.839], [-2.783, -4.081, 14.832], [-3.688, -7.143, 14.855], [-4.566, -10.194, 14.855], [-5.748, -3.064, 14.822], [-6.607, -6.114, 14.854], [0.0, 0.0, 13.227], [-0.883, -3.058, 13.227], [-7.65, -4.077, 13.227], [1.177, -7.135, 13.227], [0.294, -10.193, 13.227], [-3.825, -2.039, 13.227], [-1.765, -6.116, 13.227], [-2.648, -9.174, 13.227], [-6.768, -1.019, 13.227], [-4.708, -5.096, 13.227], [-5.591, -8.154, 13.227], [-8.68, -2.039, 11.655], [0.147, -5.096, 11.655], [-6.62, -6.116, 11.655], [2.207, -9.174, 11.655], [-1.913, -1.019, 11.655], [-2.795, -4.077, 11.655], [-0.736, -8.154, 11.655], [-4.855, 0.0, 11.655], [-5.738, -3.058, 11.655], [-3.678, -7.135, 11.655], [-4.561, -10.193, 11.655], [-7.65, -4.077, 10.078], [1.177, -7.135, 10.078], [-5.591, -8.154, 10.078], [0.0, 0.0, 10.078], [-0.883, -3.058, 10.078], [-1.765, -6.116, 10.078], [0.294, -10.193, 10.078], [-3.825, -2.039, 10.078], [-4.708, -5.096, 10.078], [-2.648, -9.174, 10.078], [-6.768, -1.019, 10.078], [-6.62, -6.116, 8.457], [2.207, -9.174, 8.457], [-4.561, -10.193, 8.457], [-8.68, -2.039, 8.457], [0.147, -5.096, 8.457], [-0.736, -8.154, 8.457], [-1.913, -1.019, 8.457], [-2.795, -4.077, 8.457], [-3.678, -7.135, 8.457], [-4.855, 0.0, 8.457], [-5.738, -3.058, 8.457], [-5.591, -8.154, 7.041], [0.0, 0.0, 7.041], [-6.768, -1.019, 7.041], [-7.65, -4.077, 7.041], [1.177, -7.135, 7.041], [0.294, -10.193, 7.041], [-0.883, -3.058, 7.041], [-1.765, -6.116, 7.041], [-2.648, -9.174, 7.041], [-3.825, -2.039, 7.041], [-4.708, -5.096, 7.041]]}}], "notes_on_the_results": {"notes": ["in the first cell, the atoms of the sheet's lowest plane lie from 1.31 to 2.42 Å over the contact's top plane, and the barriers are means over places that differ by up to 0.34 eV", "in the second cell, the atoms of the sheet's lowest plane lie from 1.33 to 2.42 Å over the contact's top plane, and the barriers are means over places that differ by up to 0.37 eV", "the sheet is polar, so its ionisation energy and affinity are those of the side that faces the contact; on the free sheet's far side the vacuum level differs from that side's by +0.74 eV, in r²SCAN", "a bond in the sheet has changed by over 10%, so the barriers only say where the free sheet's edges would lie"]}, "run_times": ["starting structure from the learned potential PET-MAD, 2 runs (102 to 113 atoms): 88 to 92 s each on 16 vCPUs (AMD EPYC).", "r²SCAN+rVV10 relaxation in our DFT code, 2 runs (102 to 113 atoms): 992 to 2,086 s each on 60 vCPUs (Intel Xeon).", "r²SCAN+rVV10 single point in our DFT code, 2 runs (102 to 113 atoms): 142 to 185 s each on 60 vCPUs (AMD EPYC).", "r²SCAN+rVV10 single points on the whole and its two parts in our DFT code, 2 runs (102 to 113 atoms): 169 to 199 s each on 60 vCPUs (AMD EPYC)."]}